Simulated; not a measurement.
{"formula": "Ag5ScSe4", "space_group": "C2/m", "property": "orbital make-up of the electronic states", "method": {"name": "r²SCAN, with Löwdin's projections of the states", "program": "our DFT code", "known_error": "In our tests on 61 crystals, our DFT code and VASP agreed within 0.05 eV on a centre and 1 point on a share nine times in ten, but another choice of orbitals often changes a share by 10 to 60% of itself, and typically moves a centre by 0.1 eV, or by 0.3 for an early metal's d and 0.7 for a metal's p."}, "notes": ["Our DFT code projects the states on free atoms' orbitals, made orthogonal by Löwdin's method, and our own script averages over energy, so counts and shares are approximate.", "A shell's centre is the mean energy of the middle 80% of its filled states, over all its element's atoms, and its marks are the means around their 10% and 90% points. Its count includes its share of the bonds, so a formally empty shell has one too.", "Energies are from the Fermi level, and states are counted down to −12 eV, or −17 for Sc 3d and Se 4p. A shell may have gaps between its marks, so its centre is a mean and needn't be a level. Weight in a distant band can pull a mark far out, and the centre too.", "Densities of states are of both spins, and are converged to about 5%, except beside narrow peaks and in dips. Those at the Fermi level are averaged over about 0.1 eV, so beside a steep edge they take in its tail.", "The rest of the states lies in shells that aren't named, such as most elements' outer s, or in no orbital, as between the atoms. Most metals' empty p shells aren't projected on, so their neighbours' counts and shares take in part of that weight.", "The d shell of Sc is wide enough to take in part of the neighbours' states, so its weight in the filled states and at the Fermi level can be too high.", "These states are calculated without spin–orbit coupling, which would split Se 4p.", "The remaining notes are on the crystal's structure and ground state.", "r²SCAN puts Cu's and Ag's filled d levels too high, so such a compound's gap is typically 0.6 to 1.1 eV too narrow, and can close."], "values": {"filled_shells": {"Ag 4d": {"electrons_per_atom": 9.8, "centre_eV": -4.07, "lower_mark_eV": -5.2, "upper_mark_eV": -2.6}, "Sc 3d": {"electrons_per_atom": 1.6, "centre_eV": null, "lower_mark_eV": null, "upper_mark_eV": -0.9}, "Se 4p": {"electrons_per_atom": 4.9, "centre_eV": -3.04, "lower_mark_eV": -5.4, "upper_mark_eV": -0.7}}, "states_at_the_fermi_level_per_eV_per_atom": 0.043, "mean_states_per_eV_per_atom_in_ranges_from_the_fermi_level": {"−1.5 to 0 eV": 0.53, "−0.3 to 0 eV": 0.18, "0 to 0.3 eV": 0.034, "0 to 1.5 eV": 0.16}, "shares_at_the_fermi_level_percent": {"Se 4p": 72, "Ag 4d": 16, "Sc 3d": 3, "the rest": 9}, "states_at_the_fermi_level_per_eV_per_atom_of_its_element": {"Ag 4d": 0.013, "Sc 3d": 0.014, "Se 4p": 0.078}}, "structure": {"cell": {"a": 16.426, "b": 3.983, "c": 6.654, "beta": 102.7}, "sites": [["Ag", "2a", 0, 0, 0], ["Ag", "4i", 0.2997, 0, 0.4084], ["Ag", "4i", 0.3055, 0, 0.8489], ["Sc", "2c", 0, 0, 0.5], ["Se", "4i", 0.1441, 0, 0.8166], ["Se", "4i", 0.4421, 0, 0.7108]], "relaxed_in": "r²SCAN", "starting_structure": "a calculated one from the Alexandria database"}, "ground_state": {"method": "r²SCAN", "program": "our DFT code", "energy_above_hull_meV_per_atom": 63, "magnetic_order": "none"}, "notes_on_the_results": {"notes": ["Part of Sc 3d lies far down, among the s bands, which pull its lower mark down to −8.7 eV, and can pull its centre too, which comes out at −2.92 eV, so neither is given as a value.", "Within 1.5 eV of the Fermi level the density of states, per eV and atom and averaged over about 0.1 eV, is highest (0.74) at −0.95 eV. Within 1.5 eV of the Fermi level it is lowest (0.026) at +0.10 eV."]}, "run_times": {"this_property": ["Our DFT code, r²SCAN single point with density of states (10 atoms, 486 k-points, 2,890-point k-mesh for the density of states): 81 s on 16 vCPUs (AMD EPYC)."]}}